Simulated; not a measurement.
{"formula": "Na6Mn3Br14", "space_group": "P3", "property": "electric field gradients and quadrupole couplings", "method": {"name": "r²SCAN+U+rVV10 (U = 1.7 eV on Mn)", "program": "dft", "known_error": "In our tests on 74 crystals, none a known magnet or with a U, 83 quadrupole couplings lay typically 10% from the measured ones, but small ones can be far off, and in four salts with nearly degenerate d orbitals Fe's Mössbauer splittings were mostly 1.6 to 3 times too large."}, "notes": ["The gradients are for atoms at rest. Vzz is the tensor's principal value of largest size. A coupling is the size of eQVzz/h, for the isotope's tabulated quadrupole moment Q (Stone, IAEA, INDC(NDS)-0833, 2021). A site's number counts its element's sites in the structure's order.", "The gradients are those of the magnetic state, whose order, uneven filling of the orbitals or slight distortion can give a site a gradient or an asymmetry that the structure's symmetry forbids. Where it makes a site's atoms differ, the largest is given. An NQR line leaves out the hyperfine field of that order, which would split it.", "The remaining notes are on the crystal's structure and ground state.", "In our tests on five chlorides and bromides, the gap in r²SCAN with a U was up to 1.5 eV too narrow.", "r²SCAN+U+rVV10 can choose the wrong magnetic order, or give one to a crystal that really has none."], "caution": "The crystal's structure or ground state is in some doubt; see the notes after the results.", "values": {"sites": {"Na1": {"Vzz_1e21_V_per_m2": -0.29, "asymmetry": 0.7, "isotope": "23Na", "quadrupole_coupling_size_MHz": 0.72, "highest_NQR_line_MHz": 0.389}, "Na2": {"Vzz_1e21_V_per_m2": -0.26, "asymmetry": 0.4, "isotope": "23Na", "quadrupole_coupling_size_MHz": 0.654, "highest_NQR_line_MHz": 0.336}, "Mn1": {"Vzz_1e21_V_per_m2": -1.0, "asymmetry": 0.0, "isotope": "55Mn", "quadrupole_coupling_size_MHz": 7.94, "highest_NQR_line_MHz": 2.38}, "Mn2": {"Vzz_1e21_V_per_m2": -1.89, "asymmetry": 0.0, "isotope": "55Mn", "quadrupole_coupling_size_MHz": 15.1, "highest_NQR_line_MHz": 4.53}, "Mn3": {"Vzz_1e21_V_per_m2": -0.181, "asymmetry": 0.0, "isotope": "55Mn", "quadrupole_coupling_size_MHz": 1.45, "highest_NQR_line_MHz": 0.434}, "Br1": {"Vzz_1e21_V_per_m2": 14.5, "asymmetry": 0.0, "Vzz_axis": "along c (towards a neighbouring Mn)", "isotope": "79Br", "quadrupole_coupling_size_MHz": 108, "highest_NQR_line_MHz": 54.2}, "Br2": {"Vzz_1e21_V_per_m2": 14.1, "asymmetry": 0.0, "Vzz_axis": "along c (towards a neighbouring Mn)", "isotope": "79Br", "quadrupole_coupling_size_MHz": 105, "highest_NQR_line_MHz": 52.7}, "Br3": {"Vzz_1e21_V_per_m2": 12.3, "asymmetry": 0.31, "Vzz_axis": "towards a neighbouring Mn", "isotope": "79Br", "quadrupole_coupling_size_MHz": 92.1, "highest_NQR_line_MHz": 46.7}, "Br4": {"Vzz_1e21_V_per_m2": 12.1, "asymmetry": 0.07, "Vzz_axis": "towards a neighbouring Mn", "isotope": "79Br", "quadrupole_coupling_size_MHz": 90.1, "highest_NQR_line_MHz": 45.1}, "Br5": {"Vzz_1e21_V_per_m2": 45.8, "asymmetry": 0.18, "Vzz_axis": "towards a neighbouring Mn", "isotope": "79Br", "quadrupole_coupling_size_MHz": 342, "highest_NQR_line_MHz": 172}, "Br6": {"Vzz_1e21_V_per_m2": 44.8, "asymmetry": 0.17, "Vzz_axis": "towards a neighbouring Mn", "isotope": "79Br", "quadrupole_coupling_size_MHz": 335, "highest_NQR_line_MHz": 168}}}, "structure": {"cell": {"a": 10.75, "c": 6.753}, "sites": [["Na", "3d", 0.0616, 0.4668, 0], ["Na", "3d", 0.2467, 0.2074, 0.4973], ["Mn", "1a", 0, 0, 0.0866], ["Mn", "1b", "1/3", "2/3", 0.5962], ["Mn", "1c", "2/3", "1/3", 0.5197], ["Br", "1a", 0, 0, 0.719], ["Br", "1b", "1/3", "2/3", 0.2281], ["Br", "3d", 0.0394, 0.2303, 0.2395], ["Br", "3d", 0.1593, 0.7285, 0.7592], ["Br", "3d", 0.4571, 0.1818, 0.7356], ["Br", "3d", 0.5112, 0.3863, 0.3038]], "relaxed_in": "r²SCAN+U+rVV10 (U = 1.7 eV on Mn)", "starting_structure": "a calculated one from the Alexandria database"}, "ground_state": {"method": "r²SCAN+U+rVV10", "program": "dft", "energy_above_hull_meV_per_atom": 75, "magnetic_order": "ferromagnetic", "kind_of_order_is_decided_in_this_method": false}, "notes_on_the_results": {"notes": ["By Löwdin's projections, Br1's p orbital along the axis of Vzz holds 1.82 electrons, and the two across it 1.93 each on average; Br5's p orbital along the axis of Vzz holds 1.57 electrons, and the two across it 1.95 each on average; Br6's p orbital along the axis of Vzz holds 1.59 electrons, and the two across it 1.95 each on average. These counts move charge from anions to cations, so they compare only between sites with like neighbours, and to about 0.03 electron. In our tests such counts followed large changes of a gradient, but not always those of about 10%.", "The remaining notes are on the crystal's structure and ground state.", "The magnetic order is undecided, since the lowest states are too close to rank with confidence.", "The gap depends on the order: in r²SCAN+U+rVV10 and on the same k-points, another state, with a net moment of 3.0 μB per formula unit, has a gap that is 0.08 eV wider."]}, "run_times": {"this_property": ["r²SCAN+U+rVV10 single point with electric field gradients (23 atoms, 72 k-points, spin-polarised): 2.4 min on 16 vCPUs (Intel Xeon).", "r²SCAN+U+rVV10 single point (23 atoms, 72 k-points, spin-polarised): 83 s on 16 vCPUs (Intel Xeon).", "Together these used 61 vCPU-minutes."]}}